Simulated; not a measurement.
{"material": "amorphous Si₅₃Zr₂₁La₁₄P₁₂ oxide", "family": "silicate glasses and oxynitrides", "design": {"base": "Si", "second": "Zr", "second_percent": 21, "third": "P", "third_percent": 12, "fourth": "La", "fourth_percent": 14, "nitrogen": 0}, "nominal_atomic_percent": {"La": 4.68, "O": 66.56, "P": 4.01, "Si": 17.73, "Zr": 7.02}, "method": "One cell of this glass, which learned potentials quenched from the melt and DFT then relaxed. One cell's values scatter about the glass's. Springs kept the hot anions from pairing. So fast a quench leaves more disorder than a real glass has, and the composition may really crystallise or unmix. VASP then calculated the cells in r²SCAN+rVV10 at one k-point, without spin. A learned potential proposes how the ions follow a strain or a field, and directions in which it slides are pinned. That can leave one cell's modulus a fifth too high. The moduli are Voigt's averages, an upper bound. Neighbours are counted within 1.32 times the cation's usual distance to its three nearest anions, and their means are over the cations. The mean bond length averages each kind of bond's median. The formation energy is from the elements' crystals and molecules, with no correction. The electrons' responses are plain r²SCAN's. The spectrum is of independent electrons on a finer mesh, with the empty bands raised by HSE06's shift. Tauc's line is fitted where α is 30,000 to 200,000 per cm, and no gap is given where it ends well below the cells' lowest transitions. The index is at 633 nm, from ε∞ in a finite field, with that spectrum's dispersion.", "check_against_measurements": {"summary": "Against measurements on dense films and bulk glasses of oxides and oxynitrides, this method's mean error, and its root-mean-square error in a change, were: density 1% low and 5% (45 cases); Young's modulus 18% low and 21% (29 cases); index 1% high and 3% (34 cases); dielectric constant κ 3% low and 37% (76 cases); Tauc gap 13% low and 23% (31 cases, and 1 with no value). Over amorphous materials of all sorts, they were 1% high and 2% for 50 bond lengths, and 1% high and 13% for 53 coordination numbers. No formation energy or thermal conductivity was compared.", "properties": {"density": {"bar": "met", "least_change_taken_as_resolved": "12%"}, "Young's modulus": {"bar": "missed, with an error in a change of 21% (23% among films), against a bar of 11% and 64% for predicting no change", "least_change_taken_as_resolved": "26%"}, "refractive index": {"bar": "missed, with an error in a change of 4.1% among films, against a bar of 3.5% and 19% for predicting no change", "least_change_taken_as_resolved": "7%"}, "dielectric constant κ": {"bar": "missed, with an error in a change of 37% (45% among films), against a bar of 15% and 90% for predicting no change", "least_change_taken_as_resolved": "57%"}, "Tauc gap": {"bar": "missed, with an error in a change of 23%, against a bar of 9% and 39% for predicting no change", "least_change_taken_as_resolved": "26%"}, "mean bond length": {"bar": "missed, with an error in a change of 2.7% among films, against a bar of 2% and 22% for predicting no change", "least_change_taken_as_resolved": "4%"}, "mean coordination number": {"bar": "missed, with an error in a change of 13% (15% among films), against a bar of 10% and 69% for predicting no change", "least_change_taken_as_resolved": "17%"}}}, "atoms_in_the_cell": {"La": 4, "O": 66, "P": 4, "Si": 18, "Zr": 7}, "density_g_per_cm3": 3.242, "youngs_modulus_gpa": 64.692, "mean_coordination": 4.606, "mean_bond_length_angstrom": 1.86, "formation_energy_ev_per_atom": -3.109, "static_dielectric_constant": 7.202, "refractive_index": 1.65, "tauc_gap_ev": 5.945, "bulk_modulus_gpa": 44.136, "shear_modulus_gpa": 25.759, "electronic_dielectric_constant": 2.675, "hse06_gap_between_levels_at_gamma_ev": 5.433, "failures": [], "structure_from_the_learned_potential": {"cubic_cell_side_angstrom": 11.373, "positions_angstrom": {"La": [[5.757, 5.984, 10.731], [10.788, 4.395, 2.446], [6.796, 6.804, 6.883], [10.193, 2.358, 9.868]], "O": [[3.97, 6.76, 9.492], [8.448, 8.785, 2.179], [6.793, 7.435, 9.268], [4.141, 5.607, 1.192], [8.869, 7.501, 11.324], [6.238, 9.936, 10.255], [6.398, 4.249, 2.421], [0.991, 2.073, 6.382], [11.098, 4.398, 9.362], [6.071, 10.727, 1.44], [2.162, 5.368, 10.886], [6.934, 9.363, 7.653], [8.351, 5.158, 6.714], [10.032, 3.198, 6.853], [10.04, 9.827, 0.375], [0.146, 7.31, 5.61], [5.792, 4.399, 8.717], [4.525, 8.854, 0.381], [5.48, 6.808, 4.875], [3.089, 4.411, 8.64], [0.78, 4.646, 6.92], [2.186, 9.89, 9.904], [8.691, 9.327, 9.454], [2.652, 0.089, 4.579], [1.438, 6.502, 8.639], [1.877, 9.068, 6.677], [11.31, 2.753, 0.617], [6.804, 0.652, 3.64], [2.75, 1.226, 9.51], [8.177, 1.585, 10.394], [1.485, 5.306, 2.051], [3.954, 5.054, 3.989], [1.628, 8.703, 3.998], [0.163, 10.956, 5.098], [2.78, 6.88, 5.602], [2.854, 9.851, 1.878], [11.287, 3.79, 4.549], [4.58, 5.3, 6.659], [8.22, 3.315, 8.432], [3.635, 0.352, 7.201], [2.58, 2.046, 0.571], [6.603, 1.961, 1.377], [9.366, 6.229, 2.25], [8.8, 7.853, 6.248], [5.696, 1.146, 8.521], [4.284, 0.13, 11.176], [7.68, 2.956, 5.964], [7.046, 3.98, 11.372], [0.835, 11.111, 8.265], [8.504, 0.082, 1.702], [5.783, 0.851, 6.064], [10.45, 10.333, 2.977], [8.851, 10.369, 5.136], [6.822, 6.81, 1.498], [10.395, 6.437, 7.813], [8.681, 3.311, 1.811], [4.294, 7.865, 2.652], [2.462, 7.555, 0.95], [10.674, 9.012, 7.408], [11.102, 8.335, 9.947], [9.54, 1.26, 4.328], [4.41, 2.715, 7.079], [4.796, 2.673, 10.601], [0.936, 0.724, 2.096], [8.557, 0.486, 7.231], [0.626, 0.627, 10.78]], "P": [[8.554, 3.689, 6.977], [7.241, 3.41, 1.451], [3.506, 8.529, 1.547], [4.891, 1.207, 7.22]], "Si": [[1.629, 8.012, 5.421], [10.096, 11.14, 4.385], [7.057, 9.014, 9.242], [1.023, 1.584, 0.763], [9.327, 10.082, 1.8], [3.665, 1.597, 10.828], [0.188, 5.392, 8.227], [4.46, 4.164, 7.825], [5.268, 10.304, 0.124], [2.509, 5.86, 1.02], [0.146, 3.421, 6.049], [9.718, 8.693, 10.631], [10.327, 7.557, 6.659], [1.664, 0.036, 9.649], [8.407, 7.258, 1.545], [6.993, 0.519, 2.081], [4.072, 6.0, 5.264], [2.723, 5.787, 9.44]], "Zr": [[1.753, 0.267, 6.323], [1.104, 8.845, 8.601], [8.832, 9.972, 7.156], [6.669, 2.538, 9.72], [7.75, 1.028, 5.353], [5.334, 5.993, 2.821], [1.524, 10.592, 3.293]]}}, "structure_relaxed_by_dft": {"cubic_cell_side_angstrom": 11.383, "positions_angstrom": {"La": [[5.771, 5.976, 10.731], [10.787, 4.416, 2.458], [6.815, 6.822, 6.864], [10.204, 2.379, 9.919]], "O": [[3.976, 6.759, 9.493], [8.45, 8.798, 2.179], [6.806, 7.436, 9.263], [4.137, 5.618, 1.185], [8.882, 7.5, 11.343], [6.261, 9.931, 10.269], [6.395, 4.257, 2.404], [0.985, 2.066, 6.385], [11.103, 4.412, 9.378], [6.073, 10.746, 1.434], [2.168, 5.368, 10.883], [6.955, 9.382, 7.659], [8.363, 5.152, 6.737], [10.038, 3.193, 6.858], [10.047, 9.836, 0.373], [0.171, 7.321, 5.64], [5.808, 4.398, 8.718], [4.521, 8.876, 0.38], [5.497, 6.804, 4.863], [3.098, 4.406, 8.631], [0.767, 4.648, 6.925], [2.189, 9.912, 9.908], [8.713, 9.323, 9.464], [2.639, 0.073, 4.59], [1.441, 6.499, 8.639], [1.886, 9.096, 6.685], [11.331, 2.763, 0.632], [6.806, 0.659, 3.642], [2.74, 1.245, 9.519], [8.171, 1.576, 10.417], [1.473, 5.334, 2.045], [3.943, 5.072, 3.977], [1.63, 8.701, 3.998], [0.149, 10.952, 5.116], [2.813, 6.911, 5.622], [2.843, 9.859, 1.873], [11.283, 3.794, 4.554], [4.6, 5.296, 6.649], [8.244, 3.303, 8.452], [3.629, 0.366, 7.214], [2.586, 2.031, 0.583], [6.608, 1.972, 1.379], [9.348, 6.241, 2.283], [8.83, 7.87, 6.25], [5.692, 1.142, 8.53], [4.302, 0.138, 11.153], [7.686, 2.944, 5.997], [7.061, 3.978, 11.377], [0.819, 11.128, 8.284], [8.512, 0.086, 1.711], [5.789, 0.834, 6.078], [10.454, 10.337, 2.984], [8.848, 10.377, 5.14], [6.817, 6.829, 1.482], [10.402, 6.453, 7.833], [8.682, 3.318, 1.817], [4.282, 7.874, 2.643], [2.467, 7.568, 0.932], [10.705, 9.028, 7.428], [11.123, 8.33, 9.962], [9.548, 1.261, 4.343], [4.434, 2.714, 7.074], [4.795, 2.693, 10.605], [0.922, 0.72, 2.108], [8.582, 0.485, 7.242], [0.625, 0.63, 10.801]], "P": [[8.566, 3.684, 6.999], [7.246, 3.416, 1.446], [3.501, 8.545, 1.537], [4.894, 1.204, 7.227]], "Si": [[1.648, 8.028, 5.434], [10.099, 11.148, 4.392], [7.076, 9.018, 9.246], [1.027, 1.581, 0.775], [9.334, 10.094, 1.8], [3.668, 1.608, 10.834], [0.182, 5.398, 8.236], [4.476, 4.165, 7.821], [5.277, 10.32, 0.112], [2.504, 5.872, 1.005], [0.136, 3.417, 6.056], [9.734, 8.69, 10.645], [10.352, 7.572, 6.677], [1.658, 0.05, 9.659], [8.404, 7.27, 1.551], [6.996, 0.526, 2.08], [4.082, 6.004, 5.263], [2.729, 5.782, 9.434]], "Zr": [[1.743, 0.251, 6.335], [1.122, 8.836, 8.624], [8.859, 9.981, 7.166], [6.673, 2.532, 9.726], [7.75, 1.023, 5.359], [5.33, 6.002, 2.809], [1.515, 10.594, 3.298]]}}, "run_times": ["melt and quench on the learned potential PET-MAD-S 1.6 (with VASP's single points, to correct its pressure), 6 runs (96 to 104 atoms): 6,721 to 7,790 s each on 4 vCPUs (AMD EPYC).", "r²SCAN+rVV10 relaxation in VASP, 6 runs (96 to 104 atoms): 490 to 1,505 s each on 16 vCPUs (AMD EPYC).", "r²SCAN response to a field in VASP, 4 runs (96 to 104 atoms): 2,109 to 3,065 s each on 16 vCPUs (AMD EPYC).", "r²SCAN+rVV10 force constants in VASP, 4 runs (96 to 104 atoms): 562 to 1,322 s each on 16 vCPUs (AMD EPYC).", "r²SCAN+rVV10 elastic constants in VASP, 6 runs (96 to 104 atoms): 1,352 to 2,151 s each on 16 vCPUs (AMD EPYC).", "HSE06 levels in VASP, 4 runs (96 to 104 atoms): 199 to 339 s each on 16 vCPUs (AMD EPYC, Intel Xeon).", "r²SCAN optical spectrum in VASP, 4 runs (96 to 104 atoms): 522 to 1,302 s each on 16 vCPUs (AMD EPYC, Intel Xeon).", "r²SCAN response to a field in VASP (again, by damped steps, as the Born charges had missed their sum rule) (99 atoms): 3,858 s on 16 vCPUs (AMD EPYC)."]}